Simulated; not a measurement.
{"formula": "La4PtN2Te2", "space_group": "C2/m", "property": "band gap", "method": {"name": "HSE06, without phonons or spin–orbit coupling, but for the values that name the coupling", "program": "dft", "known_error": "In our tests on nine compounds of Pd, Pt or Ir without moments, none an oxide, fluoride or chloride, HSE06 missed the measured gap by 0.3 eV on average, either way."}, "notes": ["HSE06's band edges were sought on its k-mesh, at points where the ground state's bands lie at or near their edges, and where its own levels pointed to a narrower gap. So a place that symmetry doesn't fix is usually taken from those bands, and is only rough.", "The change that spin–orbit coupling makes to the gap is from HSE06 made self-consistent with it.", "Coordinates of k are in the reciprocal axes of the conventional cell."], "structure": {"cell": {"a": 15.947, "b": 4.184, "c": 7.592, "beta": 109.61}, "sites": [["La", "4i", 0.2121, 0, 0.1589], ["La", "4i", 0.4625, 0, 0.2358], ["Pt", "2a", 0, 0, 0], ["N", "4i", 0.3274, 0, 0.0185], ["Te", "4i", 0.1299, 0, 0.5312]], "relaxed_in": "r²SCAN+rVV10", "starting_structure": "a calculated one from the Alexandria database"}, "values": {"band_gap_eV": 1.32, "gap_type": "indirect", "valence_top_at": "zone-boundary point k = (0, 0, 0.5)", "conduction_bottom_at": "near k = (0.31, 0, −0.36)", "least_direct_gap_eV": 1.35, "least_direct_gap_at": "zone-boundary point k = (0, 0, 0.5)", "band_gap_with_spin_orbit_eV": 1.14, "least_direct_gap_with_spin_orbit_eV": 1.18}, "ground_state": {"method": "r²SCAN+rVV10", "program": "dft", "energy_above_hull_meV_per_atom": 65, "band_gap_eV": 1.06, "band_gap_with_spin_orbit_eV": 0.9, "magnetic_order": "none"}, "notes_on_the_results": {"notes": ["At their nearest, the two edges' k-points lie 0.21 Å⁻¹ apart."]}, "run_times": {"this_property": ["HSE06 single point with band energies, 2 runs (9 atoms): 10 s (16 k-points, bands at 2 k-points) and 23 s (80 k-points, bands at 5 k-points) on 16 vCPUs (AMD EPYC).", "HSE06+SOC single point with band energies (9 atoms, 16 k-points, bands at 2 k-points): 79 s on 16 vCPUs (AMD EPYC).", "Together these used 30 vCPU-minutes."]}}